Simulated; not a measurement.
{"formula": "TaNi5Pt6", "space_group": "Cmmm", "property": "plasma frequency and Fermi velocity", "method": {"name": "r²SCAN", "program": "The DFT code and BoltzTraP2 26.3.1", "known_error": "In our tests on 28 metals, its plasma frequencies missed the measured ones by 13% in the median and were mostly too high, most of all in the magnets Fe and FeSn, at 1.7 and 2.6 times the measured."}, "notes": ["BoltzTraP2 interpolated the bands from 1463 irreducible k-points. The sums over the Fermi surface are at 300 K, without spin–orbit coupling. The plasma frequency is Drude's, unscreened. All electrons are taken to have one mean free path λ, which isn't calculated. Correlations that make electrons heavier are left out.", "These are the figures of the magnetic order that is given, and can change much with that order.", "The remaining notes are on the crystal's structure and ground state.", "r²SCAN can give a metal moments that are too large, or that the real one lacks, and can choose the wrong order."], "values": {"plasma_frequency_eV": 4.29, "rms_fermi_velocity_1e5_m_per_s": 3.52, "resistivity_times_mean_free_path_1e-16_ohm_m2": 11.2, "lowest_plasma_frequency_eV": 4.03, "highest_plasma_frequency_eV": 4.45, "resistivity_times_mean_free_path_along_best_axis_1e-16_ohm_m2": 10.5, "resistivity_times_mean_free_path_along_worst_axis_1e-16_ohm_m2": 13.0, "spin_polarisation_of_current_percent": 25}, "structure": {"cell": {"a": 3.854, "b": 11.509, "c": 7.358}, "sites": [["Ta", "2a", 0, 0, 0], ["Ni", "2d", 0, 0, 0.5], ["Ni", "4i", 0, 0.3333, 0], ["Ni", "4j", 0, 0.3399, 0.5], ["Pt", "4l", 0, 0.5, 0.2497], ["Pt", "8n", 0, 0.1686, 0.2544]], "relaxed_in": "r²SCAN", "starting_structure": "a calculated one from the Open Quantum Materials Database"}, "ground_state": {"method": "r²SCAN", "program": "dft", "energy_above_hull_meV_per_atom": 6, "magnetic_order": "ferromagnetic"}, "notes_on_the_results": {"notes": ["The plasma frequency is 4.45 eV along a, 4.37 along b and 4.03 along c, with a root mean square of 4.29.", "The resistivity times λ is 10.5 × 10⁻¹⁶ Ω m² along b, 10.6 along a and 13.0 along c, with a harmonic mean of 11.2.", "The mean plasma frequency is 3.39 eV for the majority spin and 2.62 eV for the minority spin, which add in squares. In these sums the two spins have 0.17 and 0.60 states per eV and atom, with root-mean-square velocities of 5.91 and 2.44 × 10⁵ m/s. With one relaxation time, the current's spin polarisation is 25%, in favour of the majority spin."]}, "run_times": {"this_property": ["r²SCAN single point with band energies, 11 runs (12 atoms, 600 k-points, spin-polarised): from 32 s (bands at 88 k-points) to 71 s (bands at 320 k-points) on 16 vCPUs (AMD EPYC), summing to 9.5 min.", "BoltzTraP2, band interpolation and Boltzmann transport, 4 runs (12 atoms): from 11 s (20 bands, 88 irreducible k-points) to 28 s (21 bands, 1,463 irreducible k-points) on 4 vCPUs (AMD EPYC), summing to 70 s.", "Together these used 2.6 vCPU-hours."]}}